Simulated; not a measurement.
{"formula": "Ba6Bi2SbN", "space_group": "P2_1/c", "property": "band gap", "method": {"name": "HSE06, without phonons or spin–orbit coupling, but for the values that name the coupling", "program": "dft", "known_error": "In our tests on 27 semiconductors to which it gave under 1 eV, HSE06 missed the measured gap by 0.2 eV on average."}, "notes": ["The change that spin–orbit coupling makes to the gap is from HSE06 made self-consistent with it.", "In our tests on 16 gaps under 4 eV, HSE06 with the coupling was 0.2 eV narrower than measured on average, and it can be 1 eV narrower in an ionic crystal.", "Coordinates of k are in the reciprocal axes of the conventional cell."], "values": {"band_gap_eV": 0.99, "gap_type": "indirect", "valence_top_at": "zone-boundary point k = (0.5, 0.5, −0.5)", "conduction_bottom_at": "Γ", "least_direct_gap_eV": 1.06, "least_direct_gap_at": "Γ", "band_gap_with_spin_orbit_eV": 0.86, "gap_type_with_spin_orbit": "indirect, but nearly direct", "least_direct_gap_with_spin_orbit_eV": 0.87}, "structure": {"cell": {"a": 8.05, "b": 8.669, "c": 14.184, "beta": 124.24}, "sites": [["Ba", "4e", 0.1735, 0.0397, 0.275], ["Ba", "4e", 0.2651, 0.6713, 0.0498], ["Ba", "4e", 0.3906, 0.2153, 0.0563], ["Bi", "4e", 0.2744, 0.0718, 0.7501], ["Sb", "2a", 0, 0, 0], ["N", "2d", 0.5, 0, 0.5]], "relaxed_in": "r²SCAN+rVV10", "starting_structure": "a calculated one from the Alexandria database"}, "ground_state": {"method": "r²SCAN+rVV10", "program": "dft", "energy_above_hull_meV_per_atom": 126, "band_gap_eV": 0.79, "band_gap_with_spin_orbit_eV": 0.71, "magnetic_order": "none"}, "notes_on_the_results": {"notes": ["The coupling changes the ground state's gap by at most a third, and on average narrows its direct gaps by under a third of the least one, so the bands are taken not to be inverted by it."]}, "run_times": {"this_property": ["HSE06 single point with band energies, 3 runs (20 atoms): from 14 s (4 k-points, bands at 6 k-points) to 34 s (12 k-points, bands at 8 k-points) on 32 vCPUs, summing to 81 s.", "HSE06+SOC single point with band energies (20 atoms, 12 k-points, bands at 1 k-point): 2.3 min on 32 vCPUs (AMD EPYC).", "Together these used 1.9 vCPU-hours."]}}